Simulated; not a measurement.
{"formula": "Fe3NiAs8", "space_group": "P2/m", "property": "magnetic ground state among collinear orders", "method": {"name": "r²SCAN", "program": "dft", "known_error": "On metals of V to Ni other than oxides and halides in our tests, it told rightly whether a magnet has a net moment or is an antiferromagnet in 82 of 96, made strong magnets' net moments 14% too large on average, and gave moments to 13 of 22 that have no magnetic order. Its competing phases and elements may have used any of our builds. Put on one zero, their energies agreed within 0.13 meV per atom in nine of ten, but about one magnetic run in fifty ended in another state."}, "notes": ["The moments are spins alone, and a site's is that within a sphere whose radius is about 0.4 of its atom's shortest bond.", "A label such as Fe1 counts that element's sites, in the structure's order.", "The polarisation is averaged over about 0.1 eV.", "Moments that are too large can reverse the polarisation's sign, as they do in iron.", "r²SCAN puts the magnetic metals Cr, Fe and Co too low in energy beside many of their compounds, so one that has been made can seem unstable, most of all where that element is among its competing phases.", "In our tests r²SCAN made most magnetic metals' net moments too large, a few by over half. A weak moment can be several times too large, and even a large one may not be real."], "caution": "Some of these results are doubtful; see the notes after them.", "structure": {"cell": {"a": 5.187, "b": 3.019, "c": 11.913, "beta": 90.11}, "sites": [["Fe", "1a", 0, 0, 0], ["Fe", "2n", 0.4986, 0.5, 0.7479], ["Ni", "1c", 0, 0, 0.5], ["As", "2m", 0.1835, 0, 0.3148], ["As", "2m", 0.1866, 0, 0.8168], ["As", "2n", 0.3198, 0.5, 0.0691], ["As", "2n", 0.3214, 0.5, 0.5691]], "relaxed_in": "r²SCAN", "starting_structure": "a calculated one from the Materials Project"}, "values": {"magnetic_order": "ferrimagnetic", "kind_of_order_is_decided_in_this_method": false, "net_moment_μB_per_formula_unit": 0.04, "magnetisation_T": 0.003, "site_moments_μB": {"Fe1": -1.57, "Fe2": 0.9, "Ni": -0.06}, "spin_polarisation_at_fermi_level_percent": 49, "list_of_orders": [{"order": "spins opposed in none of the Fe2–Fe2 pairs at 5.20 Å and all at 5.91 Å (0.8 μB on only 2/3 of the Fe)", "energy_meV_per_magnetic_atom": -1.5}, {"order": "parallel spins (0.8 μB on only 2/3 of the Fe)", "energy_meV_per_magnetic_atom": 0}, {"order": "spins opposed in all of the Fe2–Fe2 pairs at 5.20 Å and none at 5.91 Å (0.8 μB on only 2/3 of the Fe)", "energy_meV_per_magnetic_atom": 0.0}, {"order": "the ground state's order (spins opposed in none of the Fe1–Fe1 pairs at 2.98 Å, all of the Fe1–Fe2 pairs at 4.23 Å, none of the Fe2–Fe2 pairs at 5.20 Å and none at 5.91 Å)", "energy_meV_per_magnetic_atom": 4.0}, {"order": "spins opposed in all of the Fe1–Fe1 pairs at 2.98 Å, half of the Fe1–Fe2 pairs at 4.23 Å, none of the Fe2–Fe2 pairs at 5.20 Å and none at 5.91 Å", "energy_meV_per_magnetic_atom": 8.4}]}, "ground_state": {"method": "r²SCAN", "program": "dft", "energy_above_hull_meV_per_atom": 3}, "notes_on_the_results": {"notes": ["By their coarse meshes of k-points, the list's energies can be several meV off.", "The magnetic order is undecided, since the lowest states are too close to rank with confidence. One of them has a net moment of 1.0 μB per formula unit, and the values are for another. Spins are parallel out to 3.02 Å, and opposed in all of the Fe1–Fe2 pairs at 4.25 Å and in none of the Fe1–Fe1 pairs at 5.19 Å.", "This is the lowest state found from 25 collinear starts. The list's distances and energies, per Fe, are from rougher runs with fewer k-points, on the structure relaxed from parallel spins. With the two compared states relaxed and with the full k-points, this state lies 3.1 meV per Fe below parallel spins. The order that is lowest in the list ends 2.3 meV per Fe above this one. The list leaves out further states, from 0.0 up."]}}